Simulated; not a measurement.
{"material": "amorphous SiO₂/largely crystalline HfO₂ with an oxide layer of 50% In and 50% Na", "family": "dipole layers between amorphous silica and largely crystalline hafnia", "design": {"dopant": "Na", "codopant": "In", "share": 50}, "added_cations_1e14_per_cm2": {"In": 3.63, "Na": 3.63}, "method": "Learned potentials made this structure. NEP89 quenched the two films, and PET-MAD relaxed them, and then, with every mass set to 25 u, melted the middle of the stack at 5000 K, held it at 3200 K for 4.5 ps, cooled it to 1400 K in 9 ps and then to 100 K, and relaxed it. r²SCAN at 500 eV (PAW, Γ point, dipole correction) then relaxed it for up to 12 steps, towards 0.12 eV/Å. Atoms tagged 0 stayed where the potentials put them, and those tagged 2 moved as one body. The undoped stacks' and crystalline oxides' values were calculated beforehand in the DFT code, with the same PAW files. A threshold shift is the vacuum step of a blank, which is the same stack with a layer of HfO₂, less this stack's.", "check_against_measurements": "This method missed its check: for six elements, differences between mean shifts were 0.32 V off, where 0.25 was allowed and predicting no change gives 0.44. That supports a large change's direction, and not its size. The other quantities are unchecked. No measured shift was compared for In. No measured shift was compared for Na.", "limits": "There is no silicon channel, gate metal or fixed charge, and the layer was put at the interface by hand. The potentials have no explicit long-range electrostatics. PET-MAD's energies favour large dipoles more than r²SCAN's do, so it probably exaggerates differences between layers. The slab's free faces can set its gap. The melt's height is fixed by an assumed volume for each oxide, which the added thickness mostly repeats.", "note": "This is one small glass. Its step scatters from glass to glass by 0.6 to 1.2 V, depending on the layer, so only the mean of many is a prediction. A state's shares are as the DFT code divides it among the atoms, and another division would give other shares.", "zero_of_the_shifts": "The blank only adds HfO₂ to HfO₂, which should shift nothing, yet its vacuum step lies 0.26 ± 0.05 V from that of the stack with no layer, for an unknown cause. So the zero of these shifts is unsure by about that much, and those from the blank were mostly more negative than the measured ones.", "threshold_shift_of_all_cells_V": {"mean": -0.918, "standard_error": 0.085, "cells": 128, "mean_from_the_stack_with_no_layer": -0.653}, "r2SCAN": {"vacuum_step_hafnia_less_silica_eV": -0.037, "slab_gap_eV": 3.223, "highest_filled_state_shares": {"O": 0.93, "Si": 0.0, "Hf": 0.03, "Na": 0.02, "In": 0.01}, "lowest_empty_state_shares": {"O": 0.55, "Si": 0.04, "Hf": 0.04, "Na": 0.05, "In": 0.32}, "threshold_shift_V": -1.585, "largest_force_left_eV_per_angstrom": 0.623, "dopants": {"In": {"effective_coordination_number": 4.73, "oxygen_bond_angstrom": 2.125, "share_of_its_oxygens_on_Si": 0.35, "share_of_its_oxygens_on_Hf": 0.59}, "Na": {"effective_coordination_number": 3.91, "oxygen_bond_angstrom": 2.356, "share_of_its_oxygens_on_Si": 0.69, "share_of_its_oxygens_on_Hf": 0.31}}, "Si_O_Si_bridges": 44, "oxygens_on_one_Si": 8, "O_O_bonds": 0}, "structure_from_the_learned_potentials": {"cell_angstrom": [10.5, 10.5, 28.0], "elements": "O Si O Si O O O Si Si Si Si O O O O O O O Si O O O O O O O O Si Si O O O Si Si Si Si O O O O O Si O Si Si O O Si O O O Si Si Si O O Si O O O O O O O O O O Si Si O O Si O O O O Hf O Hf O Hf O O O O O O O Hf O O O O Hf O Hf Hf Hf Hf Hf O O O O O O O O Hf Hf O O O O O O O O Hf Hf O O Hf O Hf O O Hf O Hf O Hf O O Hf O Hf O Hf Hf O Hf O O O O Na Na O O O O In Na O In O Na In In", "tags": "1110001101110111100011001101110100101100111100011110000000010000010000011221121111111212211212212211222212111121112221121222222221121121221211221111111111111111", "positions_angstrom": [[7.212, 9.823, 14.912], [3.529, 1.775, 11.858], [7.043, 2.611, 9.774], [8.991, 2.382, 6.119], [5.299, 9.043, 7.018], [9.316, 6.219, 5.033], [1.988, 9.244, 12.578], [9.432, 5.115, 12.509], [4.609, 7.704, 7.601], [0.813, 5.45, 10.067], [5.265, 3.733, 13.078], [1.887, 10.402, 10.14], [9.418, 9.768, 7.38], [2.022, 1.312, 12.355], [7.238, 5.322, 9.675], [1.924, 6.701, 10.012], [4.017, 6.636, 11.656], [3.86, 3.095, 7.906], [1.38, 1.75, 6.478], [6.755, 5.609, 5.025], [3.757, 3.161, 12.691], [4.413, 7.779, 9.25], [10.026, 8.776, 5.032], [5.055, 3.831, 5.766], [5.952, 4.036, 11.628], [8.85, 0.767, 9.602], [8.08, 2.36, 7.473], [3.557, 6.648, 10.14], [4.596, 6.678, 13.2], [5.881, 7.644, 13.026], [10.437, 7.407, 7.23], [9.772, 4.334, 13.866], [5.292, 5.45, 5.699], [2.692, 6.386, 6.05], [2.681, 0.954, 9.198], [8.342, 5.941, 8.658], [4.127, 5.291, 9.414], [9.869, 5.701, 9.307], [0.071, 2.704, 6.391], [8.96, 0.892, 5.414], [1.742, 4.267, 9.373], [1.382, 10.428, 11.7], [0.372, 5.206, 11.631], [9.156, 9.992, 10.613], [9.948, 10.167, 5.882], [8.339, 5.241, 7.218], [8.464, 3.611, 5.2], [7.676, 1.483, 8.774], [7.814, 9.428, 11.23], [10.262, 0.0, 11.722], [2.72, 0.943, 17.272], [4.161, 2.634, 6.384], [5.199, 0.071, 7.533], [8.218, 5.172, 5.599], [0.951, 0.298, 5.88], [2.693, 2.35, 5.712], [10.4, 7.28, 5.6], [2.547, 5.174, 7.143], [3.906, 0.121, 8.511], [10.019, 8.876, 9.708], [8.208, 7.57, 8.499], [5.4, 6.366, 7.066], [3.919, 6.022, 5.016], [6.625, 0.3, 8.24], [1.715, 1.569, 8.041], [3.354, 2.013, 10.246], [4.995, 1.237, 6.407], [9.597, 8.398, 8.23], [3.162, 4.442, 8.471], [3.12, 7.67, 6.944], [1.366, 6.71, 5.198], [7.216, 3.964, 10.654], [8.346, 1.787, 16.825], [1.856, 9.729, 22.98], [1.857, 6.231, 22.984], [0.231, 0.836, 17.49], [3.993, 4.448, 18.851], [1.854, 2.728, 22.981], [4.128, 7.99, 18.839], [0.157, 6.201, 19.374], [4.117, 0.916, 18.811], [2.907, 6.225, 19.201], [2.537, 4.494, 17.342], [7.93, 4.412, 17.112], [5.415, 9.724, 19.297], [4.261, 4.481, 20.971], [4.207, 10.149, 14.842], [9.511, 4.487, 20.97], [3.007, 7.98, 22.556], [2.92, 9.686, 19.061], [8.235, 9.713, 18.285], [9.514, 7.979, 20.971], [6.05, 2.687, 14.02], [3.003, 0.979, 22.553], [6.782, 0.982, 21.167], [1.49, 6.241, 17.78], [0.421, 9.729, 21.451], [5.672, 6.231, 21.455], [1.486, 9.668, 17.589], [9.348, 8.072, 18.879], [9.508, 0.986, 20.968], [1.536, 4.481, 21.166], [9.547, 9.733, 22.919], [9.545, 2.733, 22.921], [8.135, 6.379, 18.807], [9.549, 6.231, 22.926], [8.091, 2.779, 19.168], [0.148, 7.911, 17.431], [2.729, 9.028, 14.42], [9.265, 4.549, 18.858], [6.786, 4.482, 21.165], [10.491, 4.782, 17.277], [0.144, 2.803, 19.16], [5.431, 6.212, 19.28], [4.257, 0.98, 20.971], [7.108, 6.23, 22.984], [4.298, 9.732, 22.928], [2.972, 2.679, 19.074], [6.697, 2.778, 17.678], [8.253, 0.981, 22.552], [0.107, 9.701, 19.358], [4.298, 6.228, 22.924], [8.257, 7.98, 22.555], [1.541, 7.98, 21.165], [3.004, 4.478, 22.555], [7.105, 2.733, 22.982], [6.788, 7.979, 21.167], [5.668, 2.732, 21.454], [7.107, 9.729, 22.981], [9.262, 1.055, 18.748], [1.266, 9.579, 15.554], [5.669, 9.73, 21.456], [0.728, 2.648, 15.645], [5.528, 7.919, 17.31], [0.418, 2.731, 21.452], [2.699, 7.868, 17.262], [8.255, 4.481, 22.554], [1.532, 0.98, 21.164], [1.522, 2.588, 17.518], [0.42, 6.232, 21.455], [5.442, 2.715, 19.319], [6.628, 6.149, 17.461], [4.263, 7.986, 20.974], [4.295, 2.73, 22.923], [8.548, 4.095, 11.541], [5.421, 4.441, 17.334], [9.967, 0.519, 15.378], [5.653, 9.847, 10.636], [4.741, 0.75, 12.131], [7.644, 6.979, 15.976], [3.445, 7.186, 14.187], [5.614, 1.06, 17.271], [9.427, 3.651, 15.772], [1.457, 3.374, 13.643], [8.682, 6.536, 12.754], [7.587, 7.783, 14.16], [5.041, 5.194, 13.735], [7.242, 7.289, 11.129], [6.551, 9.705, 17.012], [5.759, 0.625, 14.026]]}, "structure_after_r2SCAN": {"cell_angstrom": [10.5, 10.5, 28.0], "elements": "O Si O Si O O O Si Si Si Si O O O O O O O Si O O O O O O O O Si Si O O O Si Si Si Si O O O O O Si O Si Si O O Si O O O Si Si Si O O Si O O O O O O O O O O Si Si O O Si O O O O Hf O Hf O Hf O O O O O O O Hf O O O O Hf O Hf Hf Hf Hf Hf O O O O O O O O Hf Hf O O O O O O O O Hf Hf O O Hf O Hf O O Hf O Hf O Hf O O Hf O Hf O Hf Hf O Hf O O O O Na Na O O O O In Na O In O Na In In", "tags": "1110001101110111100011001101110100101100111100011110000000010000010000011221121111111212211212212211222212111121112221121222222221121121221211221111111111111111", "positions_angstrom": [[7.185, 10.167, 14.475], [3.502, 1.991, 11.864], [7.06, 2.603, 9.75], [8.991, 2.382, 6.119], [5.299, 9.043, 7.018], [9.316, 6.219, 5.033], [2.264, 9.276, 12.424], [9.366, 5.374, 12.208], [4.609, 7.704, 7.601], [0.828, 5.503, 9.932], [5.255, 3.985, 13.014], [1.867, 10.479, 10.115], [9.418, 9.768, 7.38], [2.038, 1.415, 12.316], [7.208, 5.315, 9.611], [1.911, 6.755, 9.766], [3.85, 6.569, 11.555], [3.86, 3.095, 7.906], [1.38, 1.75, 6.478], [6.755, 5.609, 5.025], [3.719, 3.438, 12.634], [4.452, 7.795, 9.237], [10.026, 8.776, 5.032], [5.055, 3.831, 5.766], [5.959, 4.038, 11.546], [8.802, 0.705, 9.67], [8.08, 2.36, 7.473], [3.515, 6.674, 10.033], [4.561, 6.877, 13.001], [5.679, 7.984, 12.607], [10.437, 7.407, 7.23], [9.73, 4.94, 13.682], [5.292, 5.45, 5.699], [2.692, 6.386, 6.05], [2.708, 0.999, 9.203], [8.342, 5.941, 8.658], [4.143, 5.322, 9.348], [9.877, 5.69, 9.204], [0.071, 2.704, 6.391], [8.96, 0.892, 5.414], [1.751, 4.27, 9.353], [1.488, 10.472, 11.714], [0.394, 5.368, 11.484], [9.218, 9.967, 10.691], [9.948, 10.167, 5.882], [8.339, 5.241, 7.218], [8.464, 3.611, 5.2], [7.68, 1.457, 8.783], [7.9, 9.419, 11.423], [10.345, -0.056, 11.781], [2.6, 1.241, 16.621], [4.161, 2.634, 6.384], [5.199, 0.071, 7.533], [8.218, 5.172, 5.599], [0.951, 0.298, 5.88], [2.693, 2.35, 5.712], [10.4, 7.28, 5.6], [2.547, 5.174, 7.143], [3.906, 0.121, 8.511], [10.001, 8.859, 9.719], [8.208, 7.57, 8.499], [5.4, 6.366, 7.066], [3.919, 6.022, 5.016], [6.625, 0.3, 8.24], [1.715, 1.569, 8.041], [3.37, 2.093, 10.223], [4.995, 1.237, 6.407], [9.597, 8.398, 8.23], [3.162, 4.442, 8.471], [3.12, 7.67, 6.944], [1.366, 6.71, 5.198], [7.23, 3.968, 10.598], [8.249, 2.083, 16.096], [1.741, 9.999, 22.266], [1.742, 6.501, 22.27], [0.092, 1.162, 16.829], [3.89, 4.746, 18.132], [1.739, 2.999, 22.267], [3.984, 8.242, 18.136], [0.029, 6.478, 18.662], [4.0, 1.209, 18.103], [2.757, 6.538, 18.446], [2.441, 4.782, 16.616], [7.811, 4.703, 16.436], [5.32, 10.0, 18.533], [4.146, 4.752, 20.257], [4.282, 10.119, 14.779], [9.395, 4.757, 20.256], [2.892, 8.25, 21.842], [2.814, 9.942, 18.363], [8.136, 9.995, 17.664], [9.399, 8.249, 20.257], [6.007, 3.078, 14.114], [2.888, 1.25, 21.839], [6.666, 1.252, 20.453], [1.332, 6.496, 17.056], [0.306, 9.999, 20.737], [5.556, 6.501, 20.741], [1.308, 10.013, 16.967], [9.23, 8.323, 18.185], [9.392, 1.256, 20.254], [1.421, 4.752, 20.452], [9.432, 10.003, 22.205], [9.43, 3.004, 22.206], [8.004, 6.668, 18.097], [9.434, 6.501, 22.212], [7.942, 3.052, 18.435], [0.034, 8.169, 16.74], [2.78, 9.036, 14.403], [9.112, 4.821, 18.19], [6.67, 4.752, 20.451], [10.403, 4.96, 16.654], [0.01, 3.079, 18.508], [5.3, 6.454, 18.578], [4.142, 1.251, 20.256], [6.993, 6.501, 22.27], [4.183, 10.002, 22.214], [2.859, 2.983, 18.393], [6.549, 3.074, 16.898], [8.137, 1.252, 21.838], [-0.006, 9.964, 18.659], [4.183, 6.499, 22.21], [8.142, 8.25, 21.841], [1.426, 8.25, 20.451], [2.888, 4.749, 21.841], [6.99, 3.003, 22.268], [6.673, 8.25, 20.452], [5.552, 3.002, 20.74], [6.992, 10.0, 22.267], [9.117, 1.349, 18.081], [1.13, 9.907, 14.965], [5.554, 10.0, 20.742], [0.685, 2.896, 14.976], [5.343, 8.096, 16.632], [0.303, 3.002, 20.738], [2.57, 8.181, 16.446], [8.14, 4.752, 21.84], [1.417, 1.25, 20.45], [1.399, 2.901, 16.874], [0.305, 6.502, 20.741], [5.33, 2.961, 18.56], [6.528, 6.412, 16.706], [4.148, 8.257, 20.26], [4.18, 3.001, 22.209], [8.6, 4.107, 11.424], [5.287, 4.722, 16.61], [9.867, 0.746, 14.625], [5.492, 9.784, 11.25], [4.774, 1.086, 12.236], [7.523, 7.36, 15.288], [3.372, 7.158, 14.017], [5.518, 1.32, 16.474], [9.306, 3.729, 15.223], [1.565, 4.253, 13.395], [8.512, 6.73, 12.135], [7.587, 8.277, 13.474], [5.248, 5.503, 13.534], [6.915, 7.377, 10.709], [6.427, 9.84, 16.488], [5.587, 1.054, 14.221]]}, "run_times": ["melt and quench of 2 cells with the learned potential PET-MAD, 64 runs (160 atoms): 1,886 to 6,805 s each on 4 vCPUs (AMD EPYC, Intel Xeon).", "r²SCAN relaxation, 128 runs (160 atoms): 115 to 591 s each on 16 vCPUs (AMD EPYC, Intel Xeon).", "HSE06 single point, 4 runs (160 atoms): 429 to 851 s each on 16 vCPUs (AMD EPYC, Intel Xeon)."]}